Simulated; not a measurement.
{"formula": "VMo2", "space_group": "Cmcm", "property": "electric field gradients and quadrupole couplings", "method": {"name": "r²SCAN", "program": "dft", "known_error": "In our tests on 74 crystals, 83 quadrupole couplings of various elements lay typically 10% from the measured ones, and within 25% four times in five, though small ones can be far off."}, "notes": ["The gradients are for atoms at rest. Vzz is the tensor's principal value of largest size. A coupling is the size of eQVzz/h, for the isotope's tabulated quadrupole moment Q (Stone, IAEA, INDC(NDS)-0833, 2021). A site's number counts its element's sites in the structure's order."], "caution": "Some of these results are doubtful; see the notes after them.", "structure": {"cell": {"a": 3.094, "b": 13.121, "c": 4.368}, "sites": [["V", "4c", 0, 0.0814, 0.25], ["Mo", "4c", 0, 0.4179, 0.25], ["Mo", "4c", 0, 0.7507, 0.25]], "relaxed_in": "r²SCAN", "starting_structure": "a calculated one from the Alexandria database"}, "values": {"sites": {"V": {"Vzz_1e21_V_per_m2": -0.39, "asymmetry": 0.92, "Vzz_axis": "along c", "isotope": "51V", "quadrupole_coupling_size_MHz": 0.491, "highest_NQR_line_MHz": 0.096}, "Mo1": {"Vzz_1e21_V_per_m2": 0.34, "asymmetry": 0.1, "isotope": "95Mo", "quadrupole_coupling_size_MHz": 0.183, "highest_NQR_line_MHz": 0.055}, "Mo2": {"Vzz_1e21_V_per_m2": -0.41, "asymmetry": 0.86, "isotope": "95Mo", "quadrupole_coupling_size_MHz": 0.216, "highest_NQR_line_MHz": 0.059}}}, "ground_state": {"method": "r²SCAN", "program": "dft", "energy_above_hull_meV_per_atom": 9, "magnetic_order": "none"}, "notes_on_the_results": {"notes": ["By Löwdin's projections, V's d orbitals hold 3.88 electrons, and dxy + dx²−y² − (dxz + dyz)/2 − dz² is −0.03, with z along the axis of Vzz. These counts move charge from anions to cations, so they compare only between sites with like neighbours, and to about 0.03 electron. A positive imbalance makes Vzz more positive, but uneven p orbitals, which aren't counted, often outweigh it.", "At Mo1 and Mo2, a coarser mesh of k-points may change the gradient by up to a quarter, or by 0.04 × 10²¹ V/m² where it is small.", "Where the asymmetry is near 1, Vzz's sign and axis say little.", "The remaining notes are on the crystal's structure and ground state.", "The crystal lies 9 meV per atom above another structure of this formula, one from Alexandria in space group I4/mmm."]}, "run_times": {"this_property": ["r²SCAN single point with electric field gradients, 2 runs (6 atoms): 13 s (2,304 k-points) and 27 s (4,500 k-points) on 16 vCPUs (Intel Xeon).", "r²SCAN single point (6 atoms, 972 k-points): 18 s on 4 vCPUs (Intel Xeon).", "Together these used 12 vCPU-minutes."]}}